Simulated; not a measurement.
{"formula": "Fe2Pd8Pt", "space_group": "C2/m", "property": "plasma frequency and Fermi velocity", "method": {"name": "r²SCAN", "program": "The DFT code and BoltzTraP2 26.3.1", "known_error": "In our tests on 28 metals, its plasma frequencies missed the measured ones by 13% in the median and were mostly too high, most of all in the magnets Fe and FeSn, at 1.7 and 2.6 times the measured."}, "notes": ["BoltzTraP2 interpolated the bands from 7352 irreducible k-points. The sums over the Fermi surface are at 300 K, without spin–orbit coupling. The plasma frequency is Drude's, unscreened. All electrons are taken to have one mean free path λ, which isn't calculated. Correlations that make electrons heavier are left out.", "These are the figures of the magnetic order that is given, and can change much with that order.", "The remaining notes are on the crystal's structure and ground state.", "r²SCAN puts the magnetic metals Cr, Fe and Co too low in energy beside many of their compounds, so one that has been made can seem unstable, most of all where that element is among its competing phases.", "r²SCAN can give a metal moments that are too large, or that the real one lacks, and can choose the wrong order."], "structure": {"cell": {"a": 13.836, "b": 3.919, "c": 6.204, "beta": 107.31}, "sites": [["Fe", "4i", 0.277, 0, 0.3492], ["Pd", "4i", 0.1, 0, 0.4607], ["Pd", "4i", 0.1813, 0, 0.9156], ["Pd", "4i", 0.3534, 0, 0.793], ["Pd", "4i", 0.4538, 0, 0.2705], ["Pt", "2a", 0, 0, 0]], "relaxed_in": "r²SCAN", "starting_structure": "a calculated one from the Alexandria database"}, "values": {"plasma_frequency_eV": 4.36, "rms_fermi_velocity_1e5_m_per_s": 4.2, "resistivity_times_mean_free_path_1e-16_ohm_m2": 14.3, "lowest_plasma_frequency_eV": 3.93, "highest_plasma_frequency_eV": 4.74, "resistivity_times_mean_free_path_along_best_axis_1e-16_ohm_m2": 12.8, "resistivity_times_mean_free_path_along_worst_axis_1e-16_ohm_m2": 17.8, "spin_polarisation_of_current_percent": 55}, "ground_state": {"method": "r²SCAN", "program": "dft", "energy_above_hull_meV_per_atom": 24, "magnetic_order": "ferromagnetic"}, "notes_on_the_results": {"notes": ["The plasma frequency is 4.74 eV at 17° from the normal to the ab plane, 4.38 along b and 3.93 at 17° from a, with a root mean square of 4.36.", "The resistivity times λ is 12.8 × 10⁻¹⁶ Ω m² at 14° from the normal to the ab plane, 13.3 along b and 17.8 at 14° from a, with a harmonic mean of 14.3.", "The mean plasma frequency is 3.84 eV for the majority spin and 2.07 eV for the minority spin, which add in squares. In these sums the two spins have 0.13 and 0.47 states per eV and atom, with root-mean-square velocities of 7.97 and 2.25 × 10⁵ m/s. With one relaxation time, the current's spin polarisation is 55%, in favour of the majority spin."]}, "run_times": {"this_property": ["r²SCAN single point with band energies, 39 runs (11 atoms, 640 k-points, spin-polarised): from 28 s (bands at 350 k-points) to 69 s (bands at 320 k-points) on 16 vCPUs (AMD EPYC), summing to 30 min.", "BoltzTraP2, band interpolation and Boltzmann transport, 4 runs (11 atoms, 15 bands): from 21 s (128 irreducible k-points) to 58 s (2,799 irreducible k-points) on 4 vCPUs (AMD EPYC), summing to 2.1 min.", "BoltzTraP2, band interpolation and Boltzmann transport (11 atoms, 15 bands, 7,352 irreducible k-points): 2.5 min on 32 vCPUs (AMD EPYC).", "Together these used 9.4 vCPU-hours."]}}